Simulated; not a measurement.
{"formula": "AgSeCl5", "space_group": "C2/c", "property": "relaxed structure and formation energy", "method": {"name": "r²SCAN+rVV10", "program": "dft", "known_error": "On crystals of molecules or chains in our tests, it missed measured formation enthalpies by 0.07 eV per atom and volumes by 3% on average. Its competing phases and elements may have used any of our builds. Put on one zero, their energies agreed within 0.13 meV per atom in nine of ten, but about one magnetic run in fifty ended in another state."}, "notes": ["The hull is built from a list of measured and predicted phases of these elements, in the same method. Most of those were relaxed by a learned potential and then loosely by DFT, which in a few left the potential's cell as it was.", "In our tests the cohesive energies of 22 transition metals missed by 0.4 eV per atom on average, and a compound carries its elements' errors in proportion.", "A label such as Cl1 counts that element's sites, in the structure's order.", "The formation energy is relative to fcc Ag, trigonal Se and Cl₂ molecules.", "r²SCAN+rVV10 puts Cu's and Ag's filled d levels too high, so such a compound's gap is typically 1 to 2 eV too narrow, and can close."], "values": {"formation_energy_eV_per_atom": -0.499, "energy_above_hull_meV_per_atom": 66, "cohesive_energy_eV_per_atom": 2.28, "band_gap_eV": 1.77, "gap_is_direct": false, "least_direct_gap_eV": 1.87, "density_g_per_cm3": 3.27, "volume_Å3_per_atom": 26.44, "magnetic_order": "none", "dimensions_of_bonding": 1, "is_polar": false, "nearest_neighbours_Å": {"Se–Cl": 2.16, "Ag–Cl": 2.38}, "neighbours": {"Ag": "4 Cl (2 at 2.38 and 2 at 3.07 Å, the nearest two 180° apart) and 2 Ag at 3.17 Å", "Se": "6 Cl (2 at 2.16, 2 at 2.45 and 2 at 2.90 Å, the nearest two 98° apart)", "Cl1": "2 Ag at 2.38 Å (84° apart)", "Cl2": "1 Se at 2.16 Å", "Cl3": "2 Se at 2.45 and 2.90 Å and 1 Ag at 3.07 Å"}, "lowest_mixture_of_other_formulas": [{"formula": "SeCl4", "space_group": "C2/c", "share_of_atoms": 0.714, "formation_energy_eV_per_atom": -0.523, "structure_is_from": "the Materials Project"}, {"formula": "AgCl", "space_group": "Fm-3m", "share_of_atoms": 0.286, "formation_energy_eV_per_atom": -0.673, "structure_is_from": "the Materials Project"}], "energy_above_that_mixture_meV_per_atom": 66}, "structure": {"cell": {"a": 9.844, "b": 13.353, "c": 6.331, "beta": 117.16}, "sites": [["Ag", "4a", 0, 0, 0], ["Se", "4e", 0, 0.413, 0.25], ["Cl", "4e", 0, 0.8673, 0.25], ["Cl", "8f", 0.1471, 0.3067, 0.1981], ["Cl", "8f", 0.1745, 0.4286, 0.6735]], "relaxed_in": "r²SCAN+rVV10", "before_relaxation": {"source": "a calculated one from the Alexandria database", "space_group": "C2/c", "cell": {"a": 10.834, "b": 14.46, "c": 6.439, "beta": 115.35}, "sites": [["Ag", "4a", 0, 0, 0], ["Se", "4e", 0, 0.4199, 0.25], ["Cl", "4e", 0, 0.879, 0.25], ["Cl", "8f", 0.1361, 0.3191, 0.1987], ["Cl", "8f", 0.1506, 0.4348, 0.6596]]}}, "notes_on_the_results": {"notes": ["DFT reaches this structure both by itself and after a learned potential has taken the relaxation's first steps. No distortion of lower symmetry was looked for, except any that an order of spins or orbitals brings, so the crystal may be unstable against one.", "Through its 4 Cl, Ag shares corners with 2 Ag (Ag–Cl–Ag 84°) and 4 Se. Through its 6 Cl, Se shares edges with 2 Se, and corners with 4 Ag.", "The strongest bonds, judged by their lengths, form chains and separate SeCl₄ groups, and the shortest contact between those is Se–Cl at 2.90 Å. That joins two of one kind of part, and not parts of different kinds.", "Another structure of this formula, one from Alexandria in space group P-1, lies 7 meV per atom below the crystal. That structure has a formation energy of −0.506 eV per atom and 25.6 Å³ per atom, and is listed with 14 atoms in its primitive cell. On its own mesh of k-points, that structure's gap is 1.9 eV in r²SCAN+rVV10.", "No moments survive from a start with parallel spins.", "The band gap is indirect, from a point near k = (0.48, 0, 0) to the zone-boundary point k = (0, 1, 0). The least direct gap lies at a point near k = (0.53, 0, −0.02). Here k is in the reciprocal axes of the conventional cell."]}, "run_times": {"relaxation_and_ground_state": ["The learned potential PET-MAD, first guess at the structure, which DFT may not use (14 atoms): 9 s on 4 vCPUs (Intel Xeon).", "r²SCAN+rVV10 single point, 2 runs (14 atoms, 24 k-points, spin-polarised): 20 to 21 s each on 4 vCPUs (Intel Xeon).", "r²SCAN+rVV10 relaxation, 3 runs (14 atoms): from 6 s (24 k-points, 2 steps) to 18 s (24 k-points, 10 steps) on 16 vCPUs, summing to 33 s.", "r²SCAN+rVV10 relaxation (14 atoms, 12 k-points, 9 steps): 24 s on 4 vCPUs (Intel Xeon).", "r²SCAN+rVV10 single point with band energies, 2 runs (14 atoms, 24 k-points): 7 s (bands at 42 k-points) and 8 s (bands at 92 k-points) on 16 vCPUs.", "r²SCAN+rVV10 single point with band energies (14 atoms, 24 k-points, bands at 10 k-points): 14 s on 4 vCPUs (Intel Xeon).", "Together these used 19 vCPU-minutes."]}}